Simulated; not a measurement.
{"material": "amorphous Si₀.₉Al₀.₁O₁.₄₂N₀.₃₅ on 4H-SiC", "family": "amorphous insulators on GaN and silicon carbide", "design": {"channel": "4H-SiC", "host": "Si", "guest": "Al", "share": 0.1, "nitrogen": 0.2}, "what": "one periodic stack of amorphous Si₀.₉Al₀.₁O₁.₄₂N₀.₃₅ and 4H-SiC(0001), with two interfaces", "formula": "Al4C120H24N16O66Si156", "method": "Quenched from the melt with the learned potential PET-MAD, and partly relaxed in r²SCAN with the channel's inner planes held. The barriers use this stack's line-up, HSE06 edges for the channel, and dielectric-dependent PBE0 edges for the vibrating glass. The channel is two mirrored halves, whose backs are capped with hydrogen and face each other across a gap.", "check_against_measurements": {"summary": "Barriers for holes were compared with 18 photoemission values from three groups, mostly of simple oxides on GaN. A change of insulator within one group's values was 0.63 eV off, against 1.03 eV for predicting no change, but among the metal oxides alone it was hardly better than predicting no change. Barriers for electrons failed the same check (1.6 eV off, no better than no change), and oxynitrides, the interface's own dipole and the other properties are unchecked.", "properties": {"barrier for holes": {"bar": "missed, with an error in a change of 0.63 eV, where 0.5 was allowed and predicting no change gives 1.03", "least_change_taken_as_resolved": "0.65 eV"}}, "failed": {"barrier for electrons": "an error in a change of 1.63 eV, against a bar of 0.50 and 1.60 for predicting no change"}}, "known_limit": "Against 12 measured cases on GaN and SiC, ten of this method's conduction edges were within about 0.8 eV, as often high as low. MgO's was about 3 eV too low, and that of an oxide of Al and Ti 1.5 eV too high. So a change in the barrier for electrons between insulators was no better than predicting none.", "caveats": ["By our own rule, a cell is partly crystallised if its cations' strongest Bragg peak is over half a perfect crystal's. Glassy ones have 0.15 to 0.4 of it, and some lie between.", "The hybrid's gaps of these glasses can miss those of real films by about 2 eV either way. Silica's is 9.9 eV against a measured 8.9 (Afanas'ev and Stesmans, 2000), and MgO's barriers on GaN are 2.3 eV for holes and 0.1 for electrons, against a measured 1.2 and 2.8 (Supardan and colleagues, 2019)."], "against_photoemission": "This very pair wasn't compared. In the check's SiO₂ on 4H-SiC, the insulator's conduction edge over the channel's valence edge is 0.13 eV above one group's measured value, and the barrier for holes is 0.88 eV above one group's measured value. Nitrogen moves the valence edge, and this design may miss by another amount.", "quench_ps": 13.8, "partly_crystallised": false, "strongest_bragg_peak_of_the_cations": 0.221, "barriers_ev": {"electrons": 2.016, "holes": 2.055}, "r2scan_gap_at_one_k_point_ev": 2.921, "largest_force_left_ev_angstrom": 0.07, "structure_from_learned_potential": {"lattice_angstrom": [[9.228, 5.328, 0.0], [-9.228, 5.328, 0.0], [0.0, 0.0, 45.532]], "sites_fractional": [["Si", 0.9906, 0.4993, 0.6039], ["Si", 0.1694, 0.8358, 0.6008], ["Si", 0.9976, 0.9977, 0.6039], ["Si", 0.1651, 0.3383, 0.6014], ["Si", 0.3372, 0.6625, 0.6019], ["Si", 0.3341, 0.1687, 0.5996], ["Si", 0.4971, 0.5003, 0.6003], ["Si", 0.6651, 0.8462, 0.6039], ["Si", 0.4969, 0.003, 0.5993], ["Si", 0.6612, 0.3377, 0.6029], ["Si", 0.8316, 0.6665, 0.6034], ["Si", 0.8312, 0.1708, 0.6011], ["C", 0.1653, 0.6635, 0.5902], ["C", 0.3314, 0.0017, 0.5863], ["C", 0.1629, 0.1667, 0.5894], ["C", 0.3323, 0.4983, 0.5861], ["C", 0.4975, 0.8344, 0.5877], ["C", 0.4994, 0.3365, 0.5866], ["C", 0.666, 0.6737, 0.5909], ["C", 0.8347, 0.0034, 0.5887], ["C", 0.665, 0.1719, 0.5875], ["C", 0.8291, 0.5013, 0.5881], ["C", 0.9984, 0.8326, 0.5891], ["C", 0.9975, 0.3369, 0.5888], ["Si", 0.1661, 0.6654, 0.5474], ["Si", 0.3331, 0.0002, 0.5456], ["Si", 0.1654, 0.1664, 0.547], ["Si", 0.3332, 0.4995, 0.5457], ["Si", 0.4998, 0.8331, 0.5465], ["Si", 0.5005, 0.334, 0.5459], ["Si", 0.6668, 0.6686, 0.5475], ["Si", 0.8336, 0.0003, 0.547], ["Si", 0.6666, 0.1683, 0.5464], ["Si", 0.8325, 0.5, 0.5468], ["Si", 0.9992, 0.833, 0.547], ["Si", 0.9993, 0.3343, 0.5469], ["C", 0.1667, 0.5, 0.5329], ["C", 0.3333, 0.8333, 0.5329], ["C", 0.1667, 1.0, 0.5329], ["C", 0.3333, 0.3333, 0.5329], ["C", 0.5, 0.6667, 0.5329], ["C", 0.5, 0.1667, 0.5329], ["C", 0.6667, 0.5, 0.5329], ["C", 0.8333, 0.8333, 0.5329], ["C", 0.6667, 1.0, 0.5329], ["C", 0.8333, 0.3333, 0.5329], ["C", 0.0, 0.6667, 0.5329], ["C", 0.0, 0.1667, 0.5329], ["Si", 0.1667, 0.5, 0.4913], ["Si", 0.3333, 0.8333, 0.4913], ["Si", 0.1667, 1.0, 0.4913], ["Si", 0.3333, 0.3333, 0.4913], ["Si", 0.5, 0.6667, 0.4913], ["Si", 0.5, 0.1667, 0.4913], ["Si", 0.6667, 0.5, 0.4913], ["Si", 0.8333, 0.8333, 0.4913], ["Si", 0.6667, 1.0, 0.4913], ["Si", 0.8333, 0.3333, 0.4913], ["Si", 0.0, 0.6667, 0.4913], ["Si", 0.0, 0.1667, 0.4913], ["C", 0.1667, 0.6667, 0.4774], ["C", 0.3333, 0.0, 0.4774], ["C", 0.1667, 0.1667, 0.4774], ["C", 0.3333, 0.5, 0.4774], ["C", 0.5, 0.8333, 0.4774], ["C", 0.5, 0.3333, 0.4774], ["C", 0.6667, 0.6667, 0.4774], ["C", 0.8333, 0.0, 0.4774], ["C", 0.6667, 0.1667, 0.4774], ["C", 0.8333, 0.5, 0.4774], ["C", 0.0, 0.8333, 0.4774], ["C", 0.0, 0.3333, 0.4774], ["Si", 0.1667, 0.6667, 0.436], ["Si", 0.3333, 0.0, 0.436], ["Si", 0.1667, 0.1667, 0.436], ["Si", 0.3333, 0.5, 0.436], ["Si", 0.5, 0.8333, 0.436], ["Si", 0.5, 0.3333, 0.436], ["Si", 0.6667, 0.6667, 0.436], ["Si", 0.8333, 0.0, 0.436], ["Si", 0.6667, 0.1667, 0.436], ["Si", 0.8333, 0.5, 0.436], ["Si", 0.0, 0.8333, 0.436], ["Si", 0.0, 0.3333, 0.436], ["C", 1.0, 0.5, 0.4223], ["C", 0.1667, 0.8333, 0.4223], ["C", 0.0, 0.0, 0.4223], ["C", 0.1667, 0.3333, 0.4223], ["C", 0.3333, 0.6667, 0.4223], ["C", 0.3333, 0.1667, 0.4223], ["C", 0.5, 0.5, 0.4223], ["C", 0.6667, 0.8333, 0.4223], ["C", 0.5, 1.0, 0.4223], ["C", 0.6667, 0.3333, 0.4223], ["C", 0.8333, 0.6667, 0.4223], ["C", 0.8333, 0.1667, 0.4223], ["Si", 1.0, 0.5, 0.3807], ["Si", 0.1667, 0.8333, 0.3807], ["Si", 0.0, 0.0, 0.3807], ["Si", 0.1667, 0.3333, 0.3807], ["Si", 0.3333, 0.6667, 0.3807], ["Si", 0.3333, 0.1667, 0.3807], ["Si", 0.5, 0.5, 0.3807], ["Si", 0.6667, 0.8333, 0.3807], ["Si", 0.5, 1.0, 0.3807], ["Si", 0.6667, 0.3333, 0.3807], ["Si", 0.8333, 0.6667, 0.3807], ["Si", 0.8333, 0.1667, 0.3807], ["C", 0.1667, 0.6667, 0.3668], ["C", 0.3333, 0.0, 0.3668], ["C", 0.1667, 0.1667, 0.3668], ["C", 0.3333, 0.5, 0.3668], ["C", 0.5, 0.8333, 0.3668], ["C", 0.5, 0.3333, 0.3668], ["C", 0.6667, 0.6667, 0.3668], ["C", 0.8333, 0.0, 0.3668], ["C", 0.6667, 0.1667, 0.3668], ["C", 0.8333, 0.5, 0.3668], ["C", 0.0, 0.8333, 0.3668], ["C", 0.0, 0.3333, 0.3668], ["H", 0.1667, 0.6667, 0.3433], ["H", 0.3333, 0.0, 0.3433], ["H", 0.1667, 0.1667, 0.3433], ["H", 0.3333, 0.5, 0.3433], ["H", 0.5, 0.8333, 0.3433], ["H", 0.5, 0.3333, 0.3433], ["H", 0.6667, 0.6667, 0.3433], ["H", 0.8333, 0.0, 0.3433], ["H", 0.6667, 0.1667, 0.3433], ["H", 0.8333, 0.5, 0.3433], ["H", 0.0, 0.8333, 0.3433], ["H", 0.0, 0.3333, 0.3433], ["Si", 0.9934, 0.4957, 0.9994], ["Si", 0.1752, 0.8402, 0.9997], ["Si", 0.0186, 0.0116, 0.9942], ["Si", 0.1717, 0.343, 0.9987], ["Si", 0.3383, 0.6732, 0.0008], ["Si", 0.3443, 0.173, 0.0045], ["Si", 0.5109, 0.506, 0.998], ["Si", 0.6656, 0.8369, 0.9984], ["Si", 0.5059, 0.003, 0.0016], ["Si", 0.6693, 0.3336, 0.0025], ["Si", 0.8359, 0.6645, 0.9995], ["Si", 0.8349, 0.1696, 0.0006], ["C", 0.1649, 0.6661, 0.012], ["C", 0.338, 0.0019, 0.016], ["C", 0.1729, 0.1741, 0.0127], ["C", 0.3412, 0.5049, 0.0122], ["C", 0.504, 0.8365, 0.0155], ["C", 0.5068, 0.3418, 0.0151], ["C", 0.6719, 0.6724, 0.0126], ["C", 0.8418, 0.0025, 0.0099], ["C", 0.6706, 0.1685, 0.0157], ["C", 0.8349, 0.5013, 0.0151], ["C", 0.0046, 0.8382, 0.0109], ["C", 0.0034, 0.3357, 0.0139], ["Si", 0.1659, 0.6666, 0.0547], ["Si", 0.334, 0.9995, 0.0563], ["Si", 0.1663, 0.1675, 0.0549], ["Si", 0.3352, 0.5006, 0.0547], ["Si", 0.5009, 0.8339, 0.0559], ["Si", 0.5014, 0.3357, 0.0561], ["Si", 0.6672, 0.6677, 0.0547], ["Si", 0.8355, 0.9999, 0.0539], ["Si", 0.6673, 0.1667, 0.0561], ["Si", 0.8339, 0.5003, 0.0559], ["Si", 0.0006, 0.835, 0.0541], ["Si", 0.0006, 0.3339, 0.0552], ["C", 0.1667, 0.5, 0.069], ["C", 0.3333, 0.8333, 0.069], ["C", 0.1667, 1.0, 0.069], ["C", 0.3333, 0.3333, 0.069], ["C", 0.5, 0.6667, 0.069], ["C", 0.5, 0.1667, 0.069], ["C", 0.6667, 0.5, 0.069], ["C", 0.8333, 0.8333, 0.069], ["C", 0.6667, 1.0, 0.069], ["C", 0.8333, 0.3333, 0.069], ["C", 0.0, 0.6667, 0.069], ["C", 0.0, 0.1667, 0.069], ["Si", 0.1667, 0.5, 0.1106], ["Si", 0.3333, 0.8333, 0.1106], ["Si", 0.1667, 1.0, 0.1106], ["Si", 0.3333, 0.3333, 0.1106], ["Si", 0.5, 0.6667, 0.1106], ["Si", 0.5, 0.1667, 0.1106], ["Si", 0.6667, 0.5, 0.1106], ["Si", 0.8333, 0.8333, 0.1106], ["Si", 0.6667, 1.0, 0.1106], ["Si", 0.8333, 0.3333, 0.1106], ["Si", 0.0, 0.6667, 0.1106], ["Si", 0.0, 0.1667, 0.1106], ["C", 0.1667, 0.6667, 0.1244], ["C", 0.3333, 0.0, 0.1244], ["C", 0.1667, 0.1667, 0.1244], ["C", 0.3333, 0.5, 0.1244], ["C", 0.5, 0.8333, 0.1244], ["C", 0.5, 0.3333, 0.1244], ["C", 0.6667, 0.6667, 0.1244], ["C", 0.8333, 0.0, 0.1244], ["C", 0.6667, 0.1667, 0.1244], ["C", 0.8333, 0.5, 0.1244], ["C", 0.0, 0.8333, 0.1244], ["C", 0.0, 0.3333, 0.1244], ["Si", 0.1667, 0.6667, 0.1659], ["Si", 0.3333, 0.0, 0.1659], ["Si", 0.1667, 0.1667, 0.1659], ["Si", 0.3333, 0.5, 0.1659], ["Si", 0.5, 0.8333, 0.1659], ["Si", 0.5, 0.3333, 0.1659], ["Si", 0.6667, 0.6667, 0.1659], ["Si", 0.8333, 0.0, 0.1659], ["Si", 0.6667, 0.1667, 0.1659], ["Si", 0.8333, 0.5, 0.1659], ["Si", 0.0, 0.8333, 0.1659], ["Si", 0.0, 0.3333, 0.1659], ["C", 1.0, 0.5, 0.1796], ["C", 0.1667, 0.8333, 0.1796], ["C", 0.0, 0.0, 0.1796], ["C", 0.1667, 0.3333, 0.1796], ["C", 0.3333, 0.6667, 0.1796], ["C", 0.3333, 0.1667, 0.1796], ["C", 0.5, 0.5, 0.1796], ["C", 0.6667, 0.8333, 0.1796], ["C", 0.5, 1.0, 0.1796], ["C", 0.6667, 0.3333, 0.1796], ["C", 0.8333, 0.6667, 0.1796], ["C", 0.8333, 0.1667, 0.1796], ["Si", 1.0, 0.5, 0.2212], ["Si", 0.1667, 0.8333, 0.2212], ["Si", 0.0, 0.0, 0.2212], ["Si", 0.1667, 0.3333, 0.2212], ["Si", 0.3333, 0.6667, 0.2212], ["Si", 0.3333, 0.1667, 0.2212], ["Si", 0.5, 0.5, 0.2212], ["Si", 0.6667, 0.8333, 0.2212], ["Si", 0.5, 1.0, 0.2212], ["Si", 0.6667, 0.3333, 0.2212], ["Si", 0.8333, 0.6667, 0.2212], ["Si", 0.8333, 0.1667, 0.2212], ["C", 0.1667, 0.6667, 0.235], ["C", 0.3333, 0.0, 0.235], ["C", 0.1667, 0.1667, 0.235], ["C", 0.3333, 0.5, 0.235], ["C", 0.5, 0.8333, 0.235], ["C", 0.5, 0.3333, 0.235], ["C", 0.6667, 0.6667, 0.235], ["C", 0.8333, 0.0, 0.235], ["C", 0.6667, 0.1667, 0.235], ["C", 0.8333, 0.5, 0.235], ["C", 0.0, 0.8333, 0.235], ["C", 0.0, 0.3333, 0.235], ["H", 0.1667, 0.6667, 0.2585], ["H", 0.3333, 0.0, 0.2585], ["H", 0.1667, 0.1667, 0.2585], ["H", 0.3333, 0.5, 0.2585], ["H", 0.5, 0.8333, 0.2585], ["H", 0.5, 0.3333, 0.2585], ["H", 0.6667, 0.6667, 0.2585], ["H", 0.8333, 0.0, 0.2585], ["H", 0.6667, 0.1667, 0.2585], ["H", 0.8333, 0.5, 0.2585], ["H", 0.0, 0.8333, 0.2585], ["H", 0.0, 0.3333, 0.2585], ["Si", 0.3783, 0.1104, 0.8841], ["N", 0.2601, 0.0516, 0.756], ["N", 0.6399, 0.0919, 0.6845], ["Si", 0.3559, 0.7029, 0.6951], ["Si", 0.3009, 0.3468, 0.8783], ["Si", 0.6284, 0.7372, 0.768], ["O", 0.3515, 0.6994, 0.9657], ["O", 0.8243, 0.5102, 0.6915], ["O", 0.9172, 0.3938, 0.7939], ["N", 0.5422, 0.5542, 0.7785], ["Si", 0.8559, 0.2253, 0.8004], ["N", 0.4321, 0.5239, 0.8728], ["O", 0.3627, 0.241, 0.8709], ["O", 0.5291, 0.2934, 0.7582], ["O", 0.6308, 0.8331, 0.9629], ["O", 0.1978, 0.874, 0.9642], ["O", 0.9979, 0.2209, 0.8112], ["Si", 0.6941, 0.3487, 0.8932], ["O", 0.8111, 0.1663, 0.6369], ["N", 0.3659, 0.0885, 0.9206], ["Si", 0.9411, 0.5537, 0.7853], ["Si", 0.4334, 0.1139, 0.759], ["O", 0.044, 0.5471, 0.7259], ["Si", 0.1689, 0.3124, 0.8171], ["O", 0.8282, 0.1795, 0.965], ["O", 0.2278, 0.7015, 0.6752], ["Al", 0.5292, 0.164, 0.9465], ["Si", 0.0529, 0.0842, 0.9198], ["O", 0.1688, 0.7609, 0.9079], ["N", 0.8096, 0.5243, 0.7585], ["Si", 0.9941, 0.9361, 0.6742], ["O", 0.8255, 0.8603, 0.6868], ["O", 0.1134, 0.6505, 0.776], ["Al", 0.662, 0.2738, 0.8363], ["O", 0.1926, 0.8568, 0.6356], ["Si", 0.6848, 0.8341, 0.7055], ["O", 0.8205, 0.6275, 0.9644], ["O", 0.4762, 0.4762, 0.6373], ["O", 0.8125, 0.3072, 0.7267], ["O", 0.9819, 0.335, 0.9205], ["O", 0.2595, 0.9621, 0.868], ["Si", 0.2062, 0.1711, 0.758], ["Si", 0.1958, 0.8312, 0.6701], ["O", 0.9133, 0.6173, 0.8149], ["O", 0.5391, 0.5118, 0.9615], ["O", 0.0446, 0.8175, 0.681], ["O", 0.3296, 0.5436, 0.6878], ["Al", 0.3636, 0.6133, 0.846], ["O", 0.6358, 0.377, 0.809], ["N", 0.259, 0.2929, 0.7878], ["O", 0.7189, 0.2578, 0.9204], ["N", 0.511, 0.0011, 0.964], ["O", 0.8027, 0.8548, 0.7723], ["Si", 0.1493, 0.3865, 0.9282], ["Si", 0.8588, 0.0133, 0.7575], ["O", 0.9923, 0.981, 0.64], ["Si", 0.4855, 0.0916, 0.6945], ["O", 0.3287, 0.3362, 0.6718], ["O", 0.5412, 0.7222, 0.8344], ["O", 0.3645, 0.6377, 0.6362], ["Si", 0.8668, 0.4745, 0.7246], ["Si", 0.4884, 0.8424, 0.9503], ["O", 0.2634, 0.5225, 0.7586], ["O", 0.8769, 0.0251, 0.9169], ["O", 0.9848, 0.715, 0.8661], ["Si", 0.6589, 0.0372, 0.651], ["O", 0.6596, 0.3175, 0.967], ["Si", 0.862, 0.3155, 0.9442], ["N", 0.4545, 0.2319, 0.6901], ["Si", 0.8164, 0.5009, 0.6554], ["Si", 0.6052, 0.6645, 0.8601], ["O", 0.1703, 0.3657, 0.9632], ["Si", 0.1848, 0.6142, 0.7477], ["Si", 0.2836, 0.7043, 0.9013], ["O", 0.6671, 0.8912, 0.639], ["O", 0.7421, 0.7239, 0.924], ["Si", 0.1106, 0.841, 0.8854], ["O", 0.4446, 0.819, 0.9156], ["O", 0.6249, 0.7183, 0.732], ["O", 0.7705, 0.993, 0.7245], ["O", 0.2783, 0.4995, 0.8136], ["N", 0.7775, 0.1056, 0.771], ["O", 0.3681, 0.1668, 0.9689], ["N", 0.1844, 0.2662, 0.9095], ["Si", 0.834, 0.8642, 0.9033], ["O", 0.1756, 0.368, 0.6367], ["O", 0.5592, 0.1954, 0.8746], ["Si", 0.4729, 0.313, 0.6556], ["O", 0.2696, 0.2823, 0.7293], ["O", 0.5345, 0.8072, 0.6906], ["O", 0.8306, 0.649, 0.6396], ["O", 0.4812, 0.036, 0.7842], ["N", 0.6995, 0.1346, 0.8207], ["O", 0.7224, 0.8178, 0.8763], ["Si", 0.284, 0.2176, 0.6984], ["Si", 0.8514, 0.5885, 0.8483], ["N", 0.025, 0.9287, 0.8999], ["O", 0.7097, 0.6055, 0.849], ["O", 0.6615, 0.4561, 0.914], ["O", 0.3585, 0.1783, 0.6348], ["O", 0.2833, 0.6892, 0.8661], ["N", 0.6501, 0.3611, 0.6416], ["O", 0.3202, 0.7348, 0.7283], ["O", 0.2396, 0.5492, 0.9164], ["O", 0.5182, 0.0798, 0.7306], ["O", 0.3297, 0.9565, 0.6876], ["Al", 0.7095, 0.1274, 0.723], ["O", 0.5588, 0.8369, 0.781], ["Si", 0.353, 0.4765, 0.7808], ["Si", 0.6869, 0.5736, 0.941], ["Si", 0.2401, 0.0294, 0.949], ["O", 0.9525, 0.4912, 0.6398], ["O", 0.9548, 0.4649, 0.964], ["O", 0.1798, 0.3019, 0.8518], ["Si", 0.3254, 0.4813, 0.6546], ["Si", 0.6139, 0.009, 0.7916], ["N", 0.7928, 0.4177, 0.8625], ["Si", 0.6317, 0.4386, 0.7766], ["N", 0.085, 0.0451, 0.9558], ["O", 0.1221, 0.082, 0.6903], ["O", 0.0285, 0.1015, 0.7551], ["O", 0.5097, 0.0117, 0.635]]}, "structure_after_r2scan": {"lattice_angstrom": [[9.228, 5.328, 0.0], [-9.228, 5.328, 0.0], [0.0, 0.0, 45.532]], "sites_fractional": [["Si", 0.9894, 0.4965, 0.6037], ["Si", 0.1685, 0.8334, 0.6011], ["Si", 0.9958, 0.9945, 0.6037], ["Si", 0.1636, 0.3348, 0.6014], ["Si", 0.3352, 0.6597, 0.6022], ["Si", 0.3326, 0.1662, 0.5997], ["Si", 0.4956, 0.4977, 0.6003], ["Si", 0.6635, 0.8422, 0.6038], ["Si", 0.4956, 0.0002, 0.5994], ["Si", 0.6597, 0.3345, 0.6028], ["Si", 0.8307, 0.6634, 0.6035], ["Si", 0.8296, 0.1673, 0.6013], ["C", 0.1641, 0.6616, 0.5903], ["C", 0.3303, 0.9993, 0.5865], ["C", 0.1616, 0.164, 0.5895], ["C", 0.3309, 0.496, 0.5862], ["C", 0.4958, 0.8316, 0.5878], ["C", 0.498, 0.3342, 0.5867], ["C", 0.6651, 0.6707, 0.591], ["C", 0.8334, 0.0006, 0.5887], ["C", 0.6639, 0.1692, 0.5875], ["C", 0.8279, 0.4987, 0.588], ["C", 0.9976, 0.8302, 0.5892], ["C", 0.9961, 0.3339, 0.589], ["Si", 0.166, 0.665, 0.5475], ["Si", 0.3329, 0.9998, 0.5458], ["Si", 0.1651, 0.1659, 0.5471], ["Si", 0.3329, 0.4991, 0.5459], ["Si", 0.4993, 0.8325, 0.5466], ["Si", 0.5002, 0.3336, 0.546], ["Si", 0.6667, 0.668, 0.5475], ["Si", 0.8335, 0.9998, 0.5471], ["Si", 0.6665, 0.168, 0.5464], ["Si", 0.8322, 0.4994, 0.5468], ["Si", 0.9991, 0.8325, 0.5472], ["Si", 0.9991, 0.3337, 0.547], ["C", 0.1667, 0.5, 0.5329], ["C", 0.3333, 0.8333, 0.5329], ["C", 0.1667, 1.0, 0.5329], ["C", 0.3333, 0.3333, 0.5329], ["C", 0.5, 0.6667, 0.5329], ["C", 0.5, 0.1667, 0.5329], ["C", 0.6667, 0.5, 0.5329], ["C", 0.8333, 0.8333, 0.5329], ["C", 0.6667, 1.0, 0.5329], ["C", 0.8333, 0.3333, 0.5329], ["C", 0.0, 0.6667, 0.5329], ["C", 0.0, 0.1667, 0.5329], ["Si", 0.1667, 0.5, 0.4913], ["Si", 0.3333, 0.8333, 0.4913], ["Si", 0.1667, 1.0, 0.4913], ["Si", 0.3333, 0.3333, 0.4913], ["Si", 0.5, 0.6667, 0.4913], ["Si", 0.5, 0.1667, 0.4913], ["Si", 0.6667, 0.5, 0.4913], ["Si", 0.8333, 0.8333, 0.4913], ["Si", 0.6667, 1.0, 0.4913], ["Si", 0.8333, 0.3333, 0.4913], ["Si", 0.0, 0.6667, 0.4913], ["Si", 0.0, 0.1667, 0.4913], ["C", 0.1667, 0.6667, 0.4774], ["C", 0.3333, 0.0, 0.4774], ["C", 0.1667, 0.1667, 0.4774], ["C", 0.3333, 0.5, 0.4774], ["C", 0.5, 0.8333, 0.4774], ["C", 0.5, 0.3333, 0.4774], ["C", 0.6667, 0.6667, 0.4774], ["C", 0.8333, 0.0, 0.4774], ["C", 0.6667, 0.1667, 0.4774], ["C", 0.8333, 0.5, 0.4774], ["C", 0.0, 0.8333, 0.4774], ["C", 0.0, 0.3333, 0.4774], ["Si", 0.1667, 0.6667, 0.436], ["Si", 0.3333, 0.0, 0.436], ["Si", 0.1667, 0.1667, 0.436], ["Si", 0.3333, 0.5, 0.436], ["Si", 0.5, 0.8333, 0.436], ["Si", 0.5, 0.3333, 0.436], ["Si", 0.6667, 0.6667, 0.436], ["Si", 0.8333, 0.0, 0.436], ["Si", 0.6667, 0.1667, 0.436], ["Si", 0.8333, 0.5, 0.436], ["Si", 0.0, 0.8333, 0.436], ["Si", 0.0, 0.3333, 0.436], ["C", 1.0, 0.5, 0.4223], ["C", 0.1667, 0.8333, 0.4223], ["C", 0.0, 0.0, 0.4223], ["C", 0.1667, 0.3333, 0.4223], ["C", 0.3333, 0.6667, 0.4223], ["C", 0.3333, 0.1667, 0.4223], ["C", 0.5, 0.5, 0.4223], ["C", 0.6667, 0.8333, 0.4223], ["C", 0.5, 1.0, 0.4223], ["C", 0.6667, 0.3333, 0.4223], ["C", 0.8333, 0.6667, 0.4223], ["C", 0.8333, 0.1667, 0.4223], ["Si", 1.0, 0.5, 0.3807], ["Si", 0.1667, 0.8333, 0.3807], ["Si", 0.0, 0.0, 0.3807], ["Si", 0.1667, 0.3333, 0.3807], ["Si", 0.3333, 0.6667, 0.3807], ["Si", 0.3333, 0.1667, 0.3807], ["Si", 0.5, 0.5, 0.3807], ["Si", 0.6667, 0.8333, 0.3807], ["Si", 0.5, 1.0, 0.3807], ["Si", 0.6667, 0.3333, 0.3807], ["Si", 0.8333, 0.6667, 0.3807], ["Si", 0.8333, 0.1667, 0.3807], ["C", 0.1667, 0.6667, 0.3668], ["C", 0.3333, 0.0, 0.3668], ["C", 0.1667, 0.1667, 0.3668], ["C", 0.3333, 0.5, 0.3668], ["C", 0.5, 0.8333, 0.3668], ["C", 0.5, 0.3333, 0.3668], ["C", 0.6667, 0.6667, 0.3668], ["C", 0.8333, 0.0, 0.3668], ["C", 0.6667, 0.1667, 0.3668], ["C", 0.8333, 0.5, 0.3668], ["C", 0.0, 0.8333, 0.3668], ["C", 0.0, 0.3333, 0.3668], ["H", 0.1667, 0.6667, 0.3433], ["H", 0.3333, 0.0, 0.3433], ["H", 0.1667, 0.1667, 0.3433], ["H", 0.3333, 0.5, 0.3433], ["H", 0.5, 0.8333, 0.3433], ["H", 0.5, 0.3333, 0.3433], ["H", 0.6667, 0.6667, 0.3433], ["H", 0.8333, 0.0, 0.3433], ["H", 0.6667, 0.1667, 0.3433], ["H", 0.8333, 0.5, 0.3433], ["H", 0.0, 0.8333, 0.3433], ["H", 0.0, 0.3333, 0.3433], ["Si", 0.9919, 0.4927, 0.9993], ["Si", 0.1726, 0.8368, 1.0], ["Si", 0.0153, 0.0074, 0.9945], ["Si", 0.1699, 0.3391, 0.9989], ["Si", 0.336, 0.6699, 0.0008], ["Si", 0.3418, 0.17, 0.0044], ["Si", 0.5083, 0.5028, 0.9981], ["Si", 0.6638, 0.8336, 0.9985], ["Si", 0.5039, 0.9996, 0.0015], ["Si", 0.6668, 0.3305, 0.0023], ["Si", 0.8334, 0.6612, 0.9994], ["Si", 0.8336, 0.1667, 0.0007], ["C", 0.1635, 0.6636, 0.0121], ["C", 0.3364, 0.9995, 0.0159], ["C", 0.171, 0.171, 0.0127], ["C", 0.339, 0.5022, 0.0121], ["C", 0.5021, 0.8335, 0.0155], ["C", 0.5046, 0.3387, 0.0151], ["C", 0.6703, 0.6697, 0.0125], ["C", 0.8393, 0.9995, 0.01], ["C", 0.6692, 0.1659, 0.0155], ["C", 0.8333, 0.4987, 0.0149], ["C", 0.0021, 0.8346, 0.011], ["C", 0.0021, 0.3331, 0.0138], ["Si", 0.1654, 0.6658, 0.0547], ["Si", 0.3339, 0.9991, 0.0562], ["Si", 0.1661, 0.167, 0.0548], ["Si", 0.3349, 0.5002, 0.0546], ["Si", 0.5006, 0.8335, 0.0558], ["Si", 0.5011, 0.3352, 0.056], ["Si", 0.6669, 0.6672, 0.0546], ["Si", 0.835, 0.9993, 0.0539], ["Si", 0.667, 0.1663, 0.056], ["Si", 0.8335, 0.4997, 0.0557], ["Si", 0.9999, 0.8341, 0.0541], ["Si", 0.0003, 0.3335, 0.0551], ["C", 0.1667, 0.5, 0.069], ["C", 0.3333, 0.8333, 0.069], ["C", 0.1667, 1.0, 0.069], ["C", 0.3333, 0.3333, 0.069], ["C", 0.5, 0.6667, 0.069], ["C", 0.5, 0.1667, 0.069], ["C", 0.6667, 0.5, 0.069], ["C", 0.8333, 0.8333, 0.069], ["C", 0.6667, 1.0, 0.069], ["C", 0.8333, 0.3333, 0.069], ["C", 0.0, 0.6667, 0.069], ["C", 0.0, 0.1667, 0.069], ["Si", 0.1667, 0.5, 0.1106], ["Si", 0.3333, 0.8333, 0.1106], ["Si", 0.1667, 1.0, 0.1106], ["Si", 0.3333, 0.3333, 0.1106], ["Si", 0.5, 0.6667, 0.1106], ["Si", 0.5, 0.1667, 0.1106], ["Si", 0.6667, 0.5, 0.1106], ["Si", 0.8333, 0.8333, 0.1106], ["Si", 0.6667, 1.0, 0.1106], ["Si", 0.8333, 0.3333, 0.1106], ["Si", 0.0, 0.6667, 0.1106], ["Si", 0.0, 0.1667, 0.1106], ["C", 0.1667, 0.6667, 0.1244], ["C", 0.3333, 0.0, 0.1244], ["C", 0.1667, 0.1667, 0.1244], ["C", 0.3333, 0.5, 0.1244], ["C", 0.5, 0.8333, 0.1244], ["C", 0.5, 0.3333, 0.1244], ["C", 0.6667, 0.6667, 0.1244], ["C", 0.8333, 0.0, 0.1244], ["C", 0.6667, 0.1667, 0.1244], ["C", 0.8333, 0.5, 0.1244], ["C", 0.0, 0.8333, 0.1244], ["C", 0.0, 0.3333, 0.1244], ["Si", 0.1667, 0.6667, 0.1659], ["Si", 0.3333, 0.0, 0.1659], ["Si", 0.1667, 0.1667, 0.1659], ["Si", 0.3333, 0.5, 0.1659], ["Si", 0.5, 0.8333, 0.1659], ["Si", 0.5, 0.3333, 0.1659], ["Si", 0.6667, 0.6667, 0.1659], ["Si", 0.8333, 0.0, 0.1659], ["Si", 0.6667, 0.1667, 0.1659], ["Si", 0.8333, 0.5, 0.1659], ["Si", 0.0, 0.8333, 0.1659], ["Si", 0.0, 0.3333, 0.1659], ["C", 1.0, 0.5, 0.1796], ["C", 0.1667, 0.8333, 0.1796], ["C", 0.0, 0.0, 0.1796], ["C", 0.1667, 0.3333, 0.1796], ["C", 0.3333, 0.6667, 0.1796], ["C", 0.3333, 0.1667, 0.1796], ["C", 0.5, 0.5, 0.1796], ["C", 0.6667, 0.8333, 0.1796], ["C", 0.5, 1.0, 0.1796], ["C", 0.6667, 0.3333, 0.1796], ["C", 0.8333, 0.6667, 0.1796], ["C", 0.8333, 0.1667, 0.1796], ["Si", 1.0, 0.5, 0.2212], ["Si", 0.1667, 0.8333, 0.2212], ["Si", 0.0, 0.0, 0.2212], ["Si", 0.1667, 0.3333, 0.2212], ["Si", 0.3333, 0.6667, 0.2212], ["Si", 0.3333, 0.1667, 0.2212], ["Si", 0.5, 0.5, 0.2212], ["Si", 0.6667, 0.8333, 0.2212], ["Si", 0.5, 1.0, 0.2212], ["Si", 0.6667, 0.3333, 0.2212], ["Si", 0.8333, 0.6667, 0.2212], ["Si", 0.8333, 0.1667, 0.2212], ["C", 0.1667, 0.6667, 0.235], ["C", 0.3333, 0.0, 0.235], ["C", 0.1667, 0.1667, 0.235], ["C", 0.3333, 0.5, 0.235], ["C", 0.5, 0.8333, 0.235], ["C", 0.5, 0.3333, 0.235], ["C", 0.6667, 0.6667, 0.235], ["C", 0.8333, 0.0, 0.235], ["C", 0.6667, 0.1667, 0.235], ["C", 0.8333, 0.5, 0.235], ["C", 0.0, 0.8333, 0.235], ["C", 0.0, 0.3333, 0.235], ["H", 0.1667, 0.6667, 0.2585], ["H", 0.3333, 0.0, 0.2585], ["H", 0.1667, 0.1667, 0.2585], ["H", 0.3333, 0.5, 0.2585], ["H", 0.5, 0.8333, 0.2585], ["H", 0.5, 0.3333, 0.2585], ["H", 0.6667, 0.6667, 0.2585], ["H", 0.8333, 0.0, 0.2585], ["H", 0.6667, 0.1667, 0.2585], ["H", 0.8333, 0.5, 0.2585], ["H", 0.0, 0.8333, 0.2585], ["H", 0.0, 0.3333, 0.2585], ["Si", 0.3734, 0.0969, 0.8843], ["N", 0.2538, 0.0364, 0.756], ["N", 0.6353, 0.0786, 0.6849], ["Si", 0.3479, 0.6917, 0.6955], ["Si", 0.2971, 0.3329, 0.8781], ["Si", 0.6217, 0.7207, 0.768], ["O", 0.3494, 0.6953, 0.9656], ["O", 0.8229, 0.5013, 0.6916], ["O", 0.9103, 0.3776, 0.7945], ["N", 0.5354, 0.5377, 0.7784], ["Si", 0.8492, 0.2091, 0.8009], ["N", 0.4303, 0.5091, 0.8724], ["O", 0.353, 0.2226, 0.8701], ["O", 0.5221, 0.2767, 0.7588], ["O", 0.6289, 0.8273, 0.9629], ["O", 0.1939, 0.8688, 0.9644], ["O", 0.991, 0.2045, 0.8118], ["Si", 0.6899, 0.3382, 0.8935], ["O", 0.8081, 0.1603, 0.637], ["N", 0.3607, 0.0802, 0.9208], ["Si", 0.9349, 0.5374, 0.7857], ["Si", 0.4267, 0.0973, 0.7592], ["O", 0.0377, 0.5287, 0.7263], ["Si", 0.1625, 0.2972, 0.8173], ["O", 0.8281, 0.1746, 0.9649], ["O", 0.219, 0.6913, 0.676], ["Al", 0.5243, 0.158, 0.9469], ["Si", 0.0479, 0.0725, 0.9197], ["O", 0.1655, 0.7464, 0.9084], ["N", 0.8037, 0.5089, 0.759], ["Si", 0.989, 0.9285, 0.6739], ["O", 0.8201, 0.8506, 0.6867], ["O", 0.107, 0.6338, 0.7763], ["Al", 0.6566, 0.2592, 0.8367], ["O", 0.1919, 0.852, 0.636], ["Si", 0.6782, 0.8203, 0.7056], ["O", 0.8164, 0.6241, 0.9642], ["O", 0.4734, 0.4726, 0.6373], ["O", 0.803, 0.2929, 0.727], ["O", 0.9826, 0.3283, 0.9204], ["O", 0.2568, 0.9465, 0.8685], ["Si", 0.1987, 0.1547, 0.7579], ["Si", 0.1909, 0.8232, 0.6704], ["O", 0.9104, 0.6031, 0.8153], ["O", 0.5349, 0.5062, 0.9615], ["O", 0.04, 0.8106, 0.6811], ["O", 0.3201, 0.5326, 0.6879], ["Al", 0.3587, 0.5969, 0.8461], ["O", 0.6295, 0.3614, 0.8095], ["N", 0.2503, 0.2762, 0.7878], ["O", 0.7195, 0.2515, 0.9205], ["N", 0.509, 0.9957, 0.9638], ["O", 0.7958, 0.8383, 0.7726], ["Si", 0.1494, 0.3766, 0.9283], ["Si", 0.8516, 0.9967, 0.758], ["O", 0.986, 0.9738, 0.6399], ["Si", 0.4823, 0.0806, 0.6947], ["O", 0.3322, 0.3331, 0.6725], ["O", 0.5353, 0.7078, 0.8342], ["O", 0.3602, 0.6322, 0.6366], ["Si", 0.8609, 0.4607, 0.7247], ["Si", 0.487, 0.8373, 0.9503], ["O", 0.2578, 0.507, 0.7587], ["O", 0.8727, 0.014, 0.9158], ["O", 0.9809, 0.7003, 0.8668], ["Si", 0.6564, 0.0303, 0.651], ["O", 0.6542, 0.3123, 0.9668], ["Si", 0.8631, 0.3101, 0.9441], ["N", 0.4504, 0.2203, 0.6901], ["Si", 0.815, 0.4951, 0.6554], ["Si", 0.602, 0.6516, 0.8596], ["O", 0.1682, 0.3568, 0.9632], ["Si", 0.1781, 0.5979, 0.748], ["Si", 0.2831, 0.6933, 0.9015], ["O", 0.6633, 0.8844, 0.639], ["O", 0.7346, 0.7123, 0.9228], ["Si", 0.1071, 0.827, 0.8859], ["O", 0.4436, 0.8109, 0.9155], ["O", 0.6208, 0.7025, 0.7318], ["O", 0.7622, 0.9767, 0.725], ["O", 0.2727, 0.4838, 0.8136], ["N", 0.7719, 0.0903, 0.7714], ["O", 0.3641, 0.1619, 0.9688], ["N", 0.1814, 0.2547, 0.9094], ["Si", 0.8302, 0.853, 0.9025], ["O", 0.1741, 0.3605, 0.6369], ["O", 0.5545, 0.1834, 0.8753], ["Si", 0.4714, 0.3061, 0.6559], ["O", 0.2636, 0.2681, 0.7296], ["O", 0.5272, 0.7937, 0.6912], ["O", 0.8304, 0.644, 0.6398], ["O", 0.4728, 0.0178, 0.7844], ["N", 0.692, 0.1195, 0.8208], ["O", 0.7206, 0.8074, 0.8751], ["Si", 0.2807, 0.2085, 0.6982], ["Si", 0.8482, 0.5755, 0.8485], ["N", 0.0214, 0.9162, 0.8999], ["O", 0.7078, 0.5947, 0.8485], ["O", 0.656, 0.4455, 0.9142], ["O", 0.3569, 0.1742, 0.6348], ["O", 0.2812, 0.6755, 0.8664], ["N", 0.6483, 0.358, 0.6417], ["O", 0.3126, 0.7212, 0.7289], ["O", 0.2424, 0.5392, 0.9167], ["O", 0.5129, 0.0658, 0.7309], ["O", 0.325, 0.9462, 0.6883], ["Al", 0.7038, 0.113, 0.7235], ["O", 0.5527, 0.8216, 0.7808], ["Si", 0.3463, 0.4598, 0.7809], ["Si", 0.6817, 0.5652, 0.941], ["Si", 0.2359, 0.0235, 0.9493], ["O", 0.9502, 0.4851, 0.6395], ["O", 0.9526, 0.4593, 0.9638], ["O", 0.1744, 0.2896, 0.852], ["Si", 0.3228, 0.4752, 0.6546], ["Si", 0.6069, 0.9933, 0.7918], ["N", 0.7875, 0.4047, 0.8627], ["Si", 0.6257, 0.4223, 0.7769], ["N", 0.0802, 0.038, 0.9558], ["O", 0.1178, 0.0754, 0.6897], ["O", 0.0208, 0.0841, 0.7549], ["O", 0.5084, 0.0085, 0.6351]]}, "definitions": "The barrier for holes is the channel's valence edge less the insulator's, and that for electrons is the insulator's conduction edge less the channel's. By our own rule, the glass's valence edge passes over one filled level for every 20 anions, which in oxides usually puts it 0.2 to 0.7 eV under the highest, and with nitrogen can put it further. Its conduction edge passes over up to as many empty levels that are spread over fewer than ten atoms.", "run_times": ["r²SCAN and HSE06 on the channel's crystal (8 atoms): 8 s on 16 vCPUs (Intel Xeon).", "melt, quench and vibrations of the glass with PET-MAD, 6 runs (119 atoms): 1,418 to 2,712 s each on 4 vCPUs (AMD EPYC, Intel Xeon).", "r²SCAN relaxation of the glass in the DFT code, 6 runs (119 atoms): 96 to 355 s each on 16 vCPUs (AMD EPYC, Intel Xeon).", "levels of the glass in the DFT code, once with HSE06 and twice with dielectric-dependent PBE0, 6 runs (119 atoms): 161 to 348 s each on 16 vCPUs (AMD EPYC, Intel Xeon).", "melt and quench of the insulator on the channel with PET-MAD, 10 runs (290 atoms): 1,422 to 2,674 s each on 16 vCPUs (AMD EPYC).", "r²SCAN relaxation of the stack in the DFT code, 10 runs (386 atoms): 155 to 430 s each on 16 vCPUs (Intel Xeon)."]}